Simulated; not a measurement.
{"material": "monolayer Bi₂Se₃ on Ti(0001)", "family": "contacts to monolayer semiconductors", "design": {"channel": "Bi2Se3", "contact": "Ti", "face": null}, "system": "monolayer Bi₂Se₃ on Ti(0001)", "channel": "Bi₂Se₃", "contact": "Ti", "contact_structure": "hcp", "contact_face": "(0001)", "method": "One unstrained sheet on a slab of the contact, relaxed in r²SCAN+rVV10 by our DFT code, with 0.1 eV of Gaussian smearing, from a structure that the learned potential PET-MAD had chosen and relaxed. The Fermi level and the electrostatic potential are from r²SCAN+rVV10 single points in our DFT code. The work of separation is from r²SCAN+rVV10 single points on the whole and its two parts, in our DFT code. The free sheet's HSE06 band edges, from our DFT code, with spin–orbit shifts from HSE06 runs with and without the coupling in our DFT code, are placed by the electrostatic potential at the sheet's innermost atoms. The values are the cells' weighted mean. The check against measurements used spin–orbit shifts from r²SCAN+rVV10 in VASP, and wasn't repeated with the shifts that are used here.", "check_against_measurements": {"summary": "Against published spectra of 18 monolayers on clean conductors (such as those of Bruix et al.), hole barriers were 0.20 eV off (root mean square, and 0.64 at worst), and the change from one channel to another 0.13 eV off, while three monolayer transistors' electron barriers (Xing et al. and Liu et al.) were 0.16 to 0.63 eV under the calculated ones. The change from one contact to another is much less sure: in those spectra it was 0.23 eV off, no better than predicting no change (0.20), and in devices, mostly of thicker flakes that were calculated as one sheet, it was 0.34 eV off against 0.42, a gain that rests on one laboratory's series, with only 5 of 14 large calculated changes measured at half their size or more. One more measured contact gave no result, as its relaxation didn't settle. A later comparison, with one spectrum each of MoSSe, WSSe, PtTe₂, phosphorene, arsenene and PbI₂ (such as that of Sakano et al.), was worse: their hole barriers were 0.38 eV off (0.73 for phosphorene), and a change of channel 0.41 eV, against 0.73 for predicting none. Beyond those, only the dichalcogenides of Mo and W, PtSe₂, InSe and GaSe were compared. The other properties, the metallic compounds and most of the other contacts weren't.", "properties": {"electron barrier": {"bar": "missed, with an error of 0.23 eV in a change of contact in spectra, against 0.20 for predicting no change, though it met the bar in devices and, over all the spectra, for a change of channel", "least_change_taken_as_resolved": "0.45 eV"}, "hole barrier": {"bar": "missed, with an error of 0.23 eV in a change of contact in spectra, against 0.20 for predicting no change, though it met the bar in devices and, over all the spectra, for a change of channel", "least_change_taken_as_resolved": "0.45 eV"}}, "failed": {"a barrier's change between two contacts, against spectra": "an error in a change of 0.23 eV, against a bar of 0.40 and 0.20 for predicting no change, though it beat that against devices"}}, "limits": "This is an ideal, clean and static contact to an undoped sheet, unlike a metal that is evaporated straight onto one. The free sheet's edges are moved rigidly, which leaves out the contact's screening of the gap and the mixing of their states. Barriers read from transistors can be far lower. Only pure Fe, Co and Ni have spin, and no charge density wave is looked for, though a contact's free top layer can relax into one. The sheet can shift one thin slab's work function by up to about 0.3 eV.", "caution": "Some of these results are doubtful; see the notes after them.", "definitions": "The electron barrier is the sheet's conduction edge less the Fermi level, and the hole barrier the Fermi level less its valence edge. The spacing is between the two facing planes of atoms. The work of separation parts the two without letting either relax.", "free_sheet": {"structure": "quintuple layer", "lattice_A": [4.129, 4.129], "ionisation_energy_eV": 6.283, "electron_affinity_eV": 5.511}, "values": {"electron_barrier_eV": -0.725, "hole_barrier_eV": 1.497, "work_function_of_slab_underside_eV": 4.464, "vacuum_level_change_on_adding_sheet_eV": 0.455, "rigid_work_of_separation_J_per_m2": 5.364, "spacing_between_outer_planes_A": 1.84}, "cells": [{"contact_thickness": "4 planes", "contact_strains": [0.035, 0.035], "area_A2": 103.38, "weight": 0.5, "values": {"electron_barrier_eV": -0.742, "hole_barrier_eV": 1.514, "work_function_of_slab_underside_eV": 4.456, "vacuum_level_change_on_adding_sheet_eV": 0.435, "rigid_work_of_separation_J_per_m2": 5.241, "spacing_between_outer_planes_A": 1.852}, "largest_force_eV_per_A": 0.038, "structure_from_learned_potential": {"cell_A": [[-2.065, 10.729, 0.0], [-8.259, -7.152, 0.0], [0.0, 0.0, 31.113]], "symbols": ["Bi", "Bi", "Se", "Se", "Se", "Bi", "Bi", "Se", "Se", "Se", "Bi", "Bi", "Se", "Se", "Se", "Bi", "Bi", "Se", "Se", "Se", "Bi", "Bi", "Se", "Se", "Se", "Bi", "Bi", "Se", "Se", "Se", "Bi", "Bi", "Se", "Se", "Se", "Ti", "Ti", "Ti", "Ti", "Ti", "Ti", "Ti", "Ti", "Ti", "Ti", "Ti", "Ti", "Ti", "Ti", "Ti", "Ti", "Ti", "Ti", "Ti", "Ti", "Ti", "Ti", "Ti", "Ti", "Ti", "Ti", "Ti", "Ti", "Ti", "Ti", "Ti", "Ti", "Ti", "Ti", "Ti", "Ti", "Ti", "Ti", "Ti", "Ti", "Ti", "Ti", "Ti", "Ti", "Ti", "Ti", "Ti", "Ti", "Ti", "Ti", "Ti", "Ti"], "positions_A": [[-7.446, 5.256, 22.551], [-5.823, 6.258, 18.538], [-7.462, 7.526, 20.361], [-7.972, 4.591, 15.41], [-5.198, 6.676, 23.849], [-9.539, 8.718, 22.406], [-8.283, 8.884, 16.132], [-9.647, 11.273, 20.799], [-11.271, 8.6, 15.567], [-7.55, 9.992, 23.824], [-5.427, 8.857, 22.135], [-1.796, 10.339, 18.356], [-5.265, 11.465, 20.425], [-5.439, 9.161, 15.586], [-3.622, 10.223, 23.965], [-7.538, 12.471, 22.497], [-5.373, 13.476, 18.668], [-7.539, 14.614, 19.915], [-7.293, 12.468, 15.53], [-5.541, 13.722, 24.071], [-1.347, 8.883, 22.48], [0.482, 8.293, 18.184], [-1.29, 11.229, 20.886], [-2.009, 8.757, 15.53], [0.812, 10.024, 24.113], [-3.482, 12.49, 22.55], [-0.447, 13.096, 17.806], [-3.344, 14.995, 19.688], [-3.443, 12.036, 15.564], [-1.067, 13.591, 24.098], [-5.392, 16.036, 22.319], [-4.072, 17.212, 18.175], [-5.28, 18.458, 20.49], [-6.368, 16.034, 15.576], [-3.349, 16.904, 23.921], [0.073, 0.012, 13.857], [-1.269, 2.953, 13.77], [-3.032, 0.342, 13.856], [-4.79, -2.27, 13.622], [-6.576, -4.55, 13.659], [-2.601, 5.498, 13.717], [-4.296, 3.205, 13.77], [-6.049, 0.39, 13.661], [-7.671, -1.944, 13.632], [-3.837, 8.213, 13.794], [-5.835, 5.651, 13.733], [-7.161, 3.0, 13.737], [-8.985, 0.676, 13.666], [-1.588, -0.734, 11.496], [-2.859, 2.017, 11.496], [-4.606, -0.458, 11.496], [-6.353, -2.934, 11.496], [-8.1, -5.41, 11.496], [-4.13, 4.768, 11.496], [-5.877, 2.292, 11.496], [-7.624, -0.183, 11.496], [-1.112, 4.493, 11.496], [-5.4, 7.519, 11.496], [-7.147, 5.043, 11.496], [-8.894, 2.568, 11.496], [-2.382, 7.244, 11.496], [0.0, 0.0, 9.124], [-1.271, 2.751, 9.124], [-3.018, 0.275, 9.124], [-4.765, -2.201, 9.124], [-6.512, -4.677, 9.124], [-2.541, 5.502, 9.124], [-4.288, 3.026, 9.124], [-6.035, 0.55, 9.124], [-7.782, -1.926, 9.124], [-3.812, 8.253, 9.124], [-5.559, 5.777, 9.124], [-7.306, 3.301, 9.124], [-9.053, 0.825, 9.124], [-1.588, -0.734, 7.0], [-2.859, 2.017, 7.0], [-4.606, -0.458, 7.0], [-6.353, -2.934, 7.0], [-8.1, -5.41, 7.0], [-4.13, 4.768, 7.0], [-5.877, 2.292, 7.0], [-7.624, -0.183, 7.0], [-1.112, 4.493, 7.0], [-5.4, 7.519, 7.0], [-7.147, 5.043, 7.0], [-8.894, 2.568, 7.0], [-2.382, 7.244, 7.0]]}, "structure_after_dft": {"cell_A": [[-2.065, 10.729, 0.0], [-8.259, -7.152, 0.0], [0.0, 0.0, 31.113]], "symbols": ["Bi", "Bi", "Se", "Se", "Se", "Bi", "Bi", "Se", "Se", "Se", "Bi", "Bi", "Se", "Se", "Se", "Bi", "Bi", "Se", "Se", "Se", "Bi", "Bi", "Se", "Se", "Se", "Bi", "Bi", "Se", "Se", "Se", "Bi", "Bi", "Se", "Se", "Se", "Ti", "Ti", "Ti", "Ti", "Ti", "Ti", "Ti", "Ti", "Ti", "Ti", "Ti", "Ti", "Ti", "Ti", "Ti", "Ti", "Ti", "Ti", "Ti", "Ti", "Ti", "Ti", "Ti", "Ti", "Ti", "Ti", "Ti", "Ti", "Ti", "Ti", "Ti", "Ti", "Ti", "Ti", "Ti", "Ti", "Ti", "Ti", "Ti", "Ti", "Ti", "Ti", "Ti", "Ti", "Ti", "Ti", "Ti", "Ti", "Ti", "Ti", "Ti", "Ti"], "positions_A": [[-7.026, 5.524, 22.233], [-5.639, 6.456, 18.271], [-7.025, 7.839, 20.2], [-7.754, 4.689, 15.517], [-4.844, 6.824, 23.64], [-9.189, 9.02, 22.057], [-8.302, 8.955, 16.248], [-9.261, 11.474, 20.371], [-11.215, 8.279, 15.711], [-7.168, 10.241, 23.55], [-5.016, 9.06, 22.018], [-1.763, 10.368, 18.141], [-4.92, 11.549, 19.997], [-5.415, 9.024, 15.714], [-3.117, 10.447, 23.691], [-7.111, 12.637, 22.082], [-5.063, 13.703, 18.417], [-7.2, 14.874, 19.73], [-6.844, 12.293, 15.65], [-5.086, 13.902, 23.622], [-0.874, 9.069, 22.166], [0.613, 8.416, 17.653], [-0.795, 11.392, 20.539], [-2.127, 8.666, 15.591], [1.295, 10.251, 23.729], [-3.014, 12.616, 22.094], [-0.387, 13.186, 17.806], [-3.031, 15.156, 19.672], [-3.336, 11.948, 15.648], [-0.78, 13.807, 23.683], [-4.992, 16.238, 22.006], [-3.872, 17.294, 18.025], [-4.935, 18.732, 20.225], [-6.293, 15.843, 15.667], [-2.971, 17.135, 23.65], [0.059, -0.012, 13.853], [-1.273, 2.868, 13.809], [-3.022, 0.303, 13.936], [-4.832, -2.24, 13.734], [-6.526, -4.553, 13.74], [-2.517, 5.485, 13.81], [-4.284, 3.144, 13.805], [-6.054, 0.486, 13.796], [-7.722, -1.896, 13.727], [-3.865, 8.199, 13.804], [-5.734, 5.737, 13.794], [-7.272, 3.083, 13.725], [-8.916, 0.778, 13.749], [-1.588, -0.734, 11.609], [-2.859, 2.017, 11.609], [-4.606, -0.458, 11.609], [-6.353, -2.934, 11.609], [-8.1, -5.41, 11.609], [-4.13, 4.768, 11.609], [-5.877, 2.292, 11.609], [-7.624, -0.183, 11.609], [-1.112, 4.493, 11.609], [-5.4, 7.519, 11.609], [-7.147, 5.043, 11.609], [-8.894, 2.568, 11.609], [-2.382, 7.244, 11.609], [0.0, 0.0, 9.256], [-1.271, 2.751, 9.256], [-3.018, 0.275, 9.256], [-4.765, -2.201, 9.256], [-6.512, -4.677, 9.256], [-2.541, 5.502, 9.256], [-4.288, 3.026, 9.256], [-6.035, 0.55, 9.256], [-7.782, -1.926, 9.256], [-3.812, 8.253, 9.256], [-5.559, 5.777, 9.256], [-7.306, 3.301, 9.256], [-9.053, 0.825, 9.256], [-1.588, -0.734, 7.162], [-2.859, 2.017, 7.162], [-4.606, -0.458, 7.162], [-6.353, -2.934, 7.162], [-8.1, -5.41, 7.162], [-4.13, 4.768, 7.162], [-5.877, 2.292, 7.162], [-7.624, -0.183, 7.162], [-1.112, 4.493, 7.162], [-5.4, 7.519, 7.162], [-7.147, 5.043, 7.162], [-8.894, 2.568, 7.162], [-2.382, 7.244, 7.162]]}}, {"contact_thickness": "5 planes", "contact_strains": [0.035, 0.035], "area_A2": 103.38, "weight": 0.5, "values": {"electron_barrier_eV": -0.708, "hole_barrier_eV": 1.479, "work_function_of_slab_underside_eV": 4.472, "vacuum_level_change_on_adding_sheet_eV": 0.475, "rigid_work_of_separation_J_per_m2": 5.486, "spacing_between_outer_planes_A": 1.829}, "largest_force_eV_per_A": 0.036, "structure_from_learned_potential": {"cell_A": [[-2.065, 10.729, 0.0], [-8.259, -7.152, 0.0], [0.0, 0.0, 33.186]], "symbols": ["Bi", "Bi", "Se", "Se", "Se", "Bi", "Bi", "Se", "Se", "Se", "Bi", "Bi", "Se", "Se", "Se", "Bi", "Bi", "Se", "Se", "Se", "Bi", "Bi", "Se", "Se", "Se", "Bi", "Bi", "Se", "Se", "Se", "Bi", "Bi", "Se", "Se", "Se", "Ti", "Ti", "Ti", "Ti", "Ti", "Ti", "Ti", "Ti", "Ti", "Ti", "Ti", "Ti", "Ti", "Ti", "Ti", "Ti", "Ti", "Ti", "Ti", "Ti", "Ti", "Ti", "Ti", "Ti", "Ti", "Ti", "Ti", "Ti", "Ti", "Ti", "Ti", "Ti", "Ti", "Ti", "Ti", "Ti", "Ti", "Ti", "Ti", "Ti", "Ti", "Ti", "Ti", "Ti", "Ti", "Ti", "Ti", "Ti", "Ti", "Ti", "Ti", "Ti", "Ti", "Ti", "Ti", "Ti", "Ti", "Ti", "Ti", "Ti", "Ti", "Ti", "Ti", "Ti", "Ti"], "positions_A": [[-14.365, -1.585, 24.589], [-14.613, -0.319, 20.336], [-14.36, 0.768, 22.873], [-15.94, -2.222, 17.882], [-12.265, -0.452, 26.186], [-16.431, 1.987, 24.582], [-14.095, 2.655, 20.312], [-16.444, 4.491, 22.452], [-16.856, 2.391, 17.783], [-14.306, 3.149, 26.066], [-12.265, 2.086, 24.594], [-11.062, 2.973, 20.581], [-12.244, 4.364, 22.707], [-13.599, 2.09, 17.661], [-10.175, 3.394, 26.088], [-14.447, 5.595, 24.369], [-11.593, 7.994, 18.49], [-14.42, 7.941, 22.578], [-15.689, 5.653, 17.882], [-12.331, 6.816, 26.049], [-8.185, 2.02, 24.402], [-6.083, 3.354, 21.103], [-8.137, 4.395, 22.597], [-10.025, 1.716, 17.856], [-6.186, 2.983, 26.039], [-10.283, 5.639, 24.553], [-9.418, 6.458, 20.251], [-10.186, 8.248, 22.234], [-11.676, 4.77, 17.786], [-8.184, 6.872, 26.144], [-12.354, 9.199, 24.656], [-10.577, 10.304, 20.435], [-12.485, 11.426, 22.06], [-14.374, 9.598, 17.792], [-10.341, 10.375, 26.093], [0.062, -0.012, 16.07], [-1.27, 2.846, 15.964], [-2.987, 0.334, 16.0], [-4.884, -2.194, 15.97], [-6.6, -4.629, 15.95], [-2.478, 5.468, 15.945], [-4.253, 3.198, 16.014], [-6.027, 0.546, 16.01], [-7.892, -1.994, 15.954], [-3.726, 8.161, 16.132], [-5.734, 5.723, 16.032], [-7.165, 3.198, 16.128], [-8.932, 0.717, 15.931], [-1.588, -0.734, 13.768], [-2.859, 2.017, 13.768], [-4.606, -0.458, 13.768], [-6.353, -2.934, 13.768], [-8.1, -5.41, 13.768], [-4.13, 4.768, 13.768], [-5.877, 2.292, 13.768], [-7.624, -0.183, 13.768], [-1.112, 4.493, 13.768], [-5.4, 7.519, 13.768], [-7.147, 5.043, 13.768], [-8.894, 2.568, 13.768], [-2.382, 7.244, 13.768], [0.0, 0.0, 11.468], [-1.271, 2.751, 11.468], [-3.018, 0.275, 11.468], [-4.765, -2.201, 11.468], [-6.512, -4.677, 11.468], [-2.541, 5.502, 11.468], [-4.288, 3.026, 11.468], [-6.035, 0.55, 11.468], [-7.782, -1.926, 11.468], [-3.812, 8.253, 11.468], [-5.559, 5.777, 11.468], [-7.306, 3.301, 11.468], [-9.053, 0.825, 11.468], [-1.588, -0.734, 9.13], [-2.859, 2.017, 9.13], [-4.606, -0.458, 9.13], [-6.353, -2.934, 9.13], [-8.1, -5.41, 9.13], [-4.13, 4.768, 9.13], [-5.877, 2.292, 9.13], [-7.624, -0.183, 9.13], [-1.112, 4.493, 9.13], [-5.4, 7.519, 9.13], [-7.147, 5.043, 9.13], [-8.894, 2.568, 9.13], [-2.382, 7.244, 9.13], [0.0, 0.0, 7.0], [-1.271, 2.751, 7.0], [-3.018, 0.275, 7.0], [-4.765, -2.201, 7.0], [-6.512, -4.677, 7.0], [-2.541, 5.502, 7.0], [-4.288, 3.026, 7.0], [-6.035, 0.55, 7.0], [-7.782, -1.926, 7.0], [-3.812, 8.253, 7.0], [-5.559, 5.777, 7.0], [-7.306, 3.301, 7.0], [-9.053, 0.825, 7.0]]}, "structure_after_dft": {"cell_A": [[-2.065, 10.729, 0.0], [-8.259, -7.152, 0.0], [0.0, 0.0, 33.186]], "symbols": ["Bi", "Bi", "Se", "Se", "Se", "Bi", "Bi", "Se", "Se", "Se", "Bi", "Bi", "Se", "Se", "Se", "Bi", "Bi", "Se", "Se", "Se", "Bi", "Bi", "Se", "Se", "Se", "Bi", "Bi", "Se", "Se", "Se", "Bi", "Bi", "Se", "Se", "Se", "Ti", "Ti", "Ti", "Ti", "Ti", "Ti", "Ti", "Ti", "Ti", "Ti", "Ti", "Ti", "Ti", "Ti", "Ti", "Ti", "Ti", "Ti", "Ti", "Ti", "Ti", "Ti", "Ti", "Ti", "Ti", "Ti", "Ti", "Ti", "Ti", "Ti", "Ti", "Ti", "Ti", "Ti", "Ti", "Ti", "Ti", "Ti", "Ti", "Ti", "Ti", "Ti", "Ti", "Ti", "Ti", "Ti", "Ti", "Ti", "Ti", "Ti", "Ti", "Ti", "Ti", "Ti", "Ti", "Ti", "Ti", "Ti", "Ti", "Ti", "Ti", "Ti", "Ti", "Ti", "Ti"], "positions_A": [[-14.205, -1.383, 24.421], [-14.733, -0.11, 20.052], [-14.187, 0.982, 22.56], [-15.941, -2.217, 17.87], [-12.092, -0.195, 25.969], [-16.258, 2.242, 24.257], [-13.78, 2.951, 20.352], [-16.283, 4.641, 22.394], [-16.741, 2.355, 17.82], [-14.189, 3.356, 25.847], [-12.099, 2.334, 24.412], [-10.736, 3.179, 20.492], [-12.096, 4.603, 22.494], [-13.506, 2.108, 17.673], [-10.073, 3.538, 25.923], [-14.337, 5.82, 24.175], [-11.638, 8.114, 18.517], [-14.204, 8.158, 22.414], [-15.764, 5.653, 17.882], [-12.157, 7.045, 25.902], [-7.973, 2.158, 24.137], [-5.917, 4.033, 20.766], [-7.991, 4.609, 22.446], [-9.952, 1.786, 17.875], [-6.009, 3.26, 25.858], [-10.098, 5.852, 24.482], [-9.537, 6.476, 20.114], [-10.067, 8.327, 22.142], [-11.686, 4.817, 17.806], [-7.994, 7.022, 25.939], [-12.163, 9.409, 24.473], [-10.377, 10.397, 20.375], [-12.213, 11.632, 22.069], [-14.39, 9.643, 17.824], [-10.11, 10.583, 25.889], [0.044, 0.024, 16.04], [-1.268, 2.88, 15.963], [-2.995, 0.348, 15.989], [-4.839, -2.189, 15.979], [-6.602, -4.602, 15.952], [-2.494, 5.469, 15.952], [-4.296, 3.161, 15.988], [-6.016, 0.524, 15.994], [-7.884, -1.959, 15.983], [-3.715, 8.163, 16.072], [-5.706, 5.736, 16.006], [-7.188, 3.219, 16.039], [-8.958, 0.707, 15.948], [-1.588, -0.734, 13.794], [-2.859, 2.017, 13.794], [-4.606, -0.458, 13.794], [-6.353, -2.934, 13.794], [-8.1, -5.41, 13.794], [-4.13, 4.768, 13.794], [-5.877, 2.292, 13.794], [-7.624, -0.183, 13.794], [-1.112, 4.493, 13.794], [-5.4, 7.519, 13.794], [-7.147, 5.043, 13.794], [-8.894, 2.568, 13.794], [-2.382, 7.244, 13.794], [0.0, 0.0, 11.542], [-1.271, 2.751, 11.542], [-3.018, 0.275, 11.542], [-4.765, -2.201, 11.542], [-6.512, -4.677, 11.542], [-2.541, 5.502, 11.542], [-4.288, 3.026, 11.542], [-6.035, 0.55, 11.542], [-7.782, -1.926, 11.542], [-3.812, 8.253, 11.542], [-5.559, 5.777, 11.542], [-7.306, 3.301, 11.542], [-9.053, 0.825, 11.542], [-1.588, -0.734, 9.227], [-2.859, 2.017, 9.227], [-4.606, -0.458, 9.227], [-6.353, -2.934, 9.227], [-8.1, -5.41, 9.227], [-4.13, 4.768, 9.227], [-5.877, 2.292, 9.227], [-7.624, -0.183, 9.227], [-1.112, 4.493, 9.227], [-5.4, 7.519, 9.227], [-7.147, 5.043, 9.227], [-8.894, 2.568, 9.227], [-2.382, 7.244, 9.227], [0.0, 0.0, 7.126], [-1.271, 2.751, 7.126], [-3.018, 0.275, 7.126], [-4.765, -2.201, 7.126], [-6.512, -4.677, 7.126], [-2.541, 5.502, 7.126], [-4.288, 3.026, 7.126], [-6.035, 0.55, 7.126], [-7.782, -1.926, 7.126], [-3.812, 8.253, 7.126], [-5.559, 5.777, 7.126], [-7.306, 3.301, 7.126], [-9.053, 0.825, 7.126]]}}], "notes_on_the_results": {"notes": ["in the slab's own method the sheet's conduction edge lies at −0.22 eV from the Fermi level, so with 0.1 eV of smearing electrons enter that band and hold the Fermi level there; the electron barrier uses HSE06's edge with its spin–orbit shift, which lies at −0.51 eV from that one", "a negative electron barrier means that there is none, and its size is overstated, by up to 0.51 eV, since in the slab's own method, which has no spin–orbit coupling, that band begins to fill so much later", "a bond in the sheet has changed by over 10%, so the barriers only say where the free sheet's edges would lie"]}, "run_times": ["starting structure from the learned potential PET-MAD, 2 runs (87 to 100 atoms): 101 to 105 s each on 16 vCPUs (AMD EPYC).", "r²SCAN+rVV10 relaxation in our DFT code (87 atoms): 2,211 s on 16 vCPUs (AMD EPYC).", "r²SCAN+rVV10 single point in our DFT code, 2 runs (87 to 100 atoms): 246 to 345 s each on 60 vCPUs (AMD EPYC).", "r²SCAN+rVV10 single points on the whole and its two parts in our DFT code (87 atoms): 764 s on 16 vCPUs (AMD EPYC).", "r²SCAN+rVV10 relaxation in our DFT code (100 atoms): 834 s on 60 vCPUs (AMD EPYC).", "r²SCAN+rVV10 single points on the whole and its two parts in our DFT code (100 atoms): 545 s on 60 vCPUs (Intel Xeon).", "HSE06 run on the free sheet of Bi₂Se₃ for its spin–orbit shifts, without the coupling, started from r²SCAN, in our DFT code (5 atoms): 58 s on 16 vCPUs (Intel Xeon).", "HSE06 run on the free sheet of Bi₂Se₃ for its spin–orbit shifts, with the coupling, started from r²SCAN, in our DFT code (5 atoms): 725 s on 16 vCPUs (Intel Xeon)."]}